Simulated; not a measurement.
{"formula": "Sc2Si2O7", "space_group": "C2/m", "property": "point defect", "of": {"defect": "P on Si's site"}, "method": {"name": "DD-RSH-CAM supercell at one k-point, with the atoms held where r²SCAN left them after a search in PBEsol, and corrected for its size", "program": "VASP 6.6.1, with our DFT code for the band gap and the permittivities, and pydefect 0.10.1 for the correction", "known_error": "Seventeen donors' levels were 0.19 eV from measured ones on average, but the six deeper than 0.1 eV were 0.4 off and the worst 1.7."}, "notes": ["Charges from +1 to −1 were calculated, in a supercell of 88 atoms whose images lie 10.2 Å apart. There, at one mean-value k-point, away from Γ, VASP relaxed ten defect structures with PBEsol, and then, with r²SCAN, the best at each charge that the defect held. A relaxation stops, often at its first step in the second functional, once it is predicted to gain under 4 meV more in the first or 8 meV in the second, and that gain is counted. One that runs out of steps may have up to 50 meV left. The size correction (after Kumagai and Oba) uses a static permittivity of 8.6 to 11.3 by axis.", "VASP then ran DD-RSH-CAM on four of the defect's structures and on the perfect cell, with the atoms held. Those are the states that were stable in r²SCAN or might become so, and the hybrid hasn't tested any other charge. The valence-band top is the perfect cell's highest level, moved by r²SCAN's step from its k-point to the true top, and the gap of 8.7 eV is DD-RSH-CAM's by our DFT code. DD-RSH-CAM's share of exact exchange falls from 100% at short range to 30% at long range, which is the inverse of the crystal's electronic permittivity, and is half way between at 0.3 Å.", "Only the nearest neighbours are listed, so longer bonds may be left out.", "In our tests on nine oxides of Zn, Cd or main-group metals, DD-RSH-CAM's gap was always wider than the measured one, by 0.7 eV on average. So this gap may be too wide, and levels may lie nearer one edge or both than is given.", "The remaining notes are on the crystal's structure and ground state.", "The gap in r²SCAN is typically 20 to 30% too narrow, by our tests."], "caution": "Some of these results are doubtful; see the notes after them.", "values": {"host_band_gap_eV": 8.71, "stable_charges": [1, -1], "transition_levels": [{"charges": "+1/-1", "above_valence_band_eV": 7.18, "below_conduction_band_eV": 1.52}]}, "structure": {"cell": {"a": 6.514, "b": 8.5, "c": 4.688, "beta": 102.81}, "sites": [["Sc", "4g", 0, 0.3097, 0], ["Si", "4i", 0.2239, 0, 0.408], ["O", "2c", 0, 0, 0.5], ["O", "4i", 0.3939, 0, 0.7204], ["O", "8j", 0.2359, 0.1575, 0.2131]], "relaxed_in": "r²SCAN", "starting_structure": "a measured one from the Crystallography Open Database"}, "ground_state": {"method": "r²SCAN", "program": "our DFT code", "energy_above_hull_meV_per_atom": 0, "magnetic_order": "none"}, "notes_on_the_results": {"notes": ["As the Fermi level rises through the gap, the defect's charge goes from +1 to −1. (+1/−1) lies 7.18 eV above the valence-band top and 1.52 eV below the conduction-band bottom. It takes more than one electron at once (negative U), and there the charge 0 lies 0.44 eV higher.", "Counting from the valence-band top, the study from r²SCAN's energies, in HSE06's gap of 6.4 eV, has (+1/0) at 5.43 eV; (0/−1) unsettled at 5.49 eV. That puts (+1/0) 0.96 eV below HSE06's conduction-band bottom. That study's energy at a charge of 0 isn't plain r²SCAN's, whose self-interaction tends to spread a carrier. The trapped electron's energy is taken from its orbital, as calculated in the same structure without that carrier.", "At a charge of +1, it has 4 O at 1.54 Å, where Si had 4 O at 1.63 Å. At a charge of −1, it has 3 O at 1.64 to 1.67 Å, where Si had 4 O at 1.63 Å (of which 1 O is now 2.14 Å away), and lies 0.4 Å off the site, and one O atom has moved 1.2 Å off its site.", "At a charge of −1, DD-RSH-CAM leaves a force of 1.1 eV/Å, net of any in the perfect cell, on an atom, so that state might gain up to some tenths of an eV by relaxing. With self-interaction taken out, the study in r²SCAN traps an electron 0.96 eV from the conduction-band bottom, at a charge of 0. Methods can differ by half an eV or more on such a carrier, even on one structure."]}, "run_times": {"this_property": ["Our DFT code, r²SCAN DFPT permittivity and Born charges with their ground state (11 atoms, 80 k-points, further k-points of its own for the field's response): 6 s on 16 vCPUs (AMD EPYC).", "Our DFT code, RPA@r²SCAN dielectric matrix at one q-point with its ground state (11 atoms, 5 k-points, 1,136 empty bands, 150 eV screening cutoff): 10 s on 16 vCPUs (AMD EPYC).", "Our DFT code, DD-RSH-CAM single point (11 atoms, 48 k-points): 16 s on 16 vCPUs (AMD EPYC).", "Our DFT code, DD-RSH-CAM's screened stand-in single point with band energies (11 atoms, 48 k-points, bands at 2 k-points): 38 s on 16 vCPUs (AMD EPYC).", "Our DFT code, r²SCAN single point (11 atoms, 80 k-points): 6 s on 4 vCPUs (AMD EPYC).", "Our DFT code, HSE06 single point with band energies (11 atoms, 48 k-points, bands at 2 k-points): 16 s on 16 vCPUs (AMD EPYC).", "Our DFT code, r²SCAN single point with band energies (11 atoms, 144 k-points, bands at 4 k-points): 8 s on 4 vCPUs (AMD EPYC).", "Our DFT code, r²SCAN DFPT Γ-point phonons, permittivity and Born charges with their ground state (11 atoms, 80 k-points, further k-points of its own for the field's response): 67 s on 16 vCPUs (Intel Xeon).", "pydefect, finite-size charge corrections, 17 runs: 2 to 4 s each on 4 vCPUs (AMD EPYC), summing to 46 s.", "Its runs, timed or not, include those on the perfect crystal, and the semilocal search for the defect's structures."]}}